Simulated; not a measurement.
{"fragment": "Al(CH3)3", "formula": "AlC3H9", "covered_by": "(EtCp)*, 5 in the cell, or 3.0 a nm²", "abbreviations": {"EtCp": "ethylcyclopentadienyl, C7H9"}, "face": "NiAl(110)", "about": "Part of a network of reactions for the thermal atomic layer deposition of NiAl on itself. The slab was cut from the crystal at rev-vdW-DF2's lattice (a = 2.881 Å), and is 6.2 Å thick, with its lowest 50% of atoms held and Al and Ni outermost. In rev-vdW-DF2 it had the lowest surface energy of 8 endings of 5 low-index faces that aren't polar, each in its smallest cell, at chemical potentials midway between those of the film's equilibria with its two neighbouring solids. In rev-vdW-DF2's tests of this slab with Cl, CO and an adatom, a finer k-mesh than the energies' moved an energy of adsorption by up to 0.02 eV (1.2%), a wider cell (where the site was the same) by 0.01 eV (1.1%), and more held layers by 0.04 eV (2.9%), where the percentages are of those energies' mean size.", "method": "Plane-wave PAW DFT in our DFT code. rev-vdW-DF2 made the structures and vibrations, from starts that learned potentials proposed, and r²SCAN+rVV10, optB88-vdW and RPBE are single points on those structures. optB88-vdW is close kin to rev-vdW-DF2, so their agreement shows little. RPBE has no dispersion, so it binds large fragments too weakly, to the slab and to each other. A star marks what is adsorbed. Energies are electronic, with no zero-point energy unless they say so. PET-MAD ran with D3 dispersion. The slab is Al56Ni56, with its lowest 56 atoms held, in a cell of 1.64 nm² by 27.5 Å, with a dipole correction. Its k-mesh is 2×2 shifted for structures and 3×3 for energies, which are extrapolated from a Gaussian smearing of 0.2 eV. Each energy had a search for lower electronic states. rev-vdW-DF2's also tested for a magnet, and the other methods have spin only where it found one. In a bond or a structure the slab's atoms are marked (s) and the layer's (l), and z is from the slab's highest atom under the layer alone. Atoms count as bonded within 1.22 times the sum of their covalent radii plus 0.1 Å, and hollows of different stacking aren't told apart. Wavenumbers are with the slab held still, so by the reduced mass the stretch of a bond to one of its atoms is too low, by up to about half where that atom is much the lighter. The layer is held still too, so the stretch of a heavy atom's bond to one of its light atoms can be several times too low. The layer's copies are spectators, and whatever the equation names is added to them. Every structure has that same count, which stay whole on the slab but are arranged anew, and its energy is taken against the layer alone, as its own search arranged it, which needn't be the lowest way. What is added can squeeze the spectators into the rest of a small cell, which can cost more than on a wide face at this coverage. Only a metal atom that is added, bare or in a complex, may bond to spectators, and not if one of its ligands is their like. Any other bond to one counts as another species, and so as another step. Whether such a layer would form, or last at a process's temperature, isn't tested here.", "the_layer_alone_in_rev-vdW-DF2": {"copies_by_their_bonds": {"C to 1 Al; C to 1 Al and 1 Ni; C to 1 Ni (×3)": 1, "C to 1 Al; C to 1 Ni": 1, "C to 1 Al": 1, "C to 1 Al; C to 1 Al and 1 Ni (×2); C to 1 Ni (×2)": 1, "C to 1 Al (×2); C to 1 Ni": 1}}, "known_errors": ["Against 9 binding energies of H, O and small molecules on Ru, Rh and Ir, derived from measurements, the mean absolute error was 0.33 eV (29% of the mean size) in rev-vdW-DF2, 0.49 (43%) in r²SCAN+rVV10, 0.33 (29%) in optB88-vdW and 0.29 (25%) in RPBE. In rev-vdW-DF2, all of them were too strong. RPBE's error is mostly that of NH₃ and two alkanes, which it binds too weakly or not at all. In rev-vdW-DF2, 7 differences between them of over 0.2 eV (0.61 on average) were 25% off, and 100% had the right sign. So rev-vdW-DF2 missed our pass mark (0.2 eV and 25%, with differences under 50% off and 85% right in sign). Trends between faces are barely tested. No measured case had a halogen, a precursor or a large ligand, or was on Mo or a compound.", "In all 26 whole reactions that were checked against tabulated enthalpies (of metal halides, carbonyls and RuO₄), all four methods put the way from the gaseous precursor to the film too far uphill, by a mean 1.6 to 1.9 eV a molecule (47% to 57% of the mean size). Their spread doesn't show this error, and how it's shared among the steps is unknown.", "That check is of clean faces. Among spectators only two values were checked, water's binding among O on Ru and CO's barrier to burning among O on Rh (with 0.44 of a layer, against the measured 0.5), and the mean absolute error was 0.18 eV (20% of the mean size) in rev-vdW-DF2, 0.33 (37%) in r²SCAN+rVV10, 0.18 (21%) in optB88-vdW and 0.27 (30%) in RPBE. These are too few for a pass.", "A lower arrangement may exist. A fragment that is no step's reactant has seldom had such a start.", "Of 161 random states and tops on covered faces, a search twice as long from another seed found one lower by over 0.1 eV for 29 (18%), by 1.12 eV at most, and only a higher one for 25. It found one for 1 of the 2 that had none.", "In 14 random cases with no spin in the narrower cells, VASP's r²SCAN+rVV10 gave the saddles' heights over their two ends within 0.008 eV of this program's on average (1.0% of their mean size), and 0.04 eV at worst."], "search": "The learned potential PET-MAD relaxed 56 starts, and then 32 changes to the lowest. The starts brought the free molecule down onto the layer or into a hole in it, or took its poses from the clean face, so a lower form may lie behind a barrier. Some were set aside, as a spectator rose out of contact with the slab (12 starts); two spectators came within bonding distance (4 starts); a spectator broke up (2 starts); it broke up (1 start); it bonded to a spectator (1 start). Another learned potential relaxed the lowest again. DFT relaxed 4 of the proposed structures.", "reaction": "Al(CH3)3(g) → Al(CH3)3*", "its_energy_eV": {"covered": {"rev-vdW-DF2": -0.81, "r²SCAN+rVV10": -0.96, "optB88-vdW": -0.94, "RPBE": 0.25, "range": "1.21 eV, 164% of their mean size (0.15 eV without RPBE)", "signs": "differ, but only by RPBE's"}, "clean": {"rev-vdW-DF2": -0.91, "r²SCAN+rVV10": -1.08, "optB88-vdW": -0.93, "RPBE": 0.05}}, "rise_from_the_clean_face_eV": {"rev-vdW-DF2": 0.1, "r²SCAN+rVV10": 0.12, "optB88-vdW": -0.01, "RPBE": 0.2, "range": "0.21 eV, 195% of their mean size (0.13 eV without RPBE)", "signs": "too near zero to tell"}, "in_rev-vdW-DF2": {"bonded": "it lies clear of the slab; Al to a spectator's C", "bonded_on_the_clean_face": "Al to 2 Al and 2 Ni; C to 1 Al", "bonds_to_the_slab_Å": "none, and the nearest contact is 4.92 Å", "own_bonds_Å": {"Al1–C2": 1.98, "Al1–C6": 1.98, "Al1–C10": 2.0}, "bader_charge_e": -0.02, "bader_charges_e": {"Al1": 2.27, "C2": -0.69, "C6": -0.68, "C10": -0.67}, "work_function_eV": {"the_layer_alone": 3.74, "with_it": 4.2}, "wavenumbers_cm-1": "42 55 71 108 126 140 144 164 171 186 187 198 501 557 564 573 613 626 685 708 715 1166 1170 1176 1398 1399 1402 1407 1411 1411 2894 2917 2918 2962 2971 2977 2981 2993 3001", "to_the_nearest_spectators_Å": ["Al1–C(l) 2.44", "H13–H(l) 2.45", "H5–H(l) 2.46"], "structure_Å": "Al1 0.00 0.00 5.20; C2 -1.51 -1.27 5.42; H3 -2.16 -0.94 6.25; H4 -1.15 -2.28 5.67; H5 -2.15 -1.35 4.53; C6 1.67 -0.39 6.19; H7 2.51 0.26 5.89; H8 2.02 -1.44 6.10; H9 1.50 -0.21 7.26; C10 -0.39 1.95 5.04; H11 0.43 2.50 4.53; H12 -0.48 2.39 6.05; H13 -1.33 2.19 4.51; C(l) 0.90 -0.49 2.98; H(l) -3.37 0.86 4.25; H(l) -3.17 -2.72 2.76"}, "notes": ["Some of the clean face's values are from a cell of another width.", "Al(CH3)3* is bound differently on the clean face (Al to 2 Al and 2 Ni; C to 1 Al), so the two faces' values are of unlike states."], "doubts": ["Some of these results are doubtful; see the notes after them."], "notes_on_the_results": {"doubts": ["On PET-MAD 7 of 56 starts of Al(CH3)3* broke up, so it may split where it reaches the slab, as most of those starts put it in a ready hole in the layer. Its state is only the lowest that stayed whole."]}, "run_times": ["a search for a fragment's layers with the learned potential PET-MAD (256 atoms): 5,318 s on 16 vCPUs (AMD EPYC).", "anneals by molecular dynamics, and relaxations with a learned potential, and not DFT (192 atoms): 163 s on one shared H100.", "relaxations with a learned potential, and not DFT, 2 runs (192 to 205 atoms): 3 to 4 s each on one shared H100.", "rev-vdW-DF2 relaxation of a slab in our DFT code, 8 runs (192 to 205 atoms): 376 to 800 s each on 16 vCPUs (AMD EPYC, Intel Xeon).", "rev-vdW-DF2 single point on a slab in our DFT code, with a search for lower electronic states, 5 runs (192 atoms): 77 to 718 s each on 16 vCPUs (AMD EPYC).", "a search for a fragment's poses with the learned potential PET-MAD (125 atoms): 1,481 s on 16 vCPUs (Intel Xeon).", "a search for a fragment's poses among spectators with the learned potential PET-MAD (205 atoms): 3,478 s on 16 vCPUs (Intel Xeon).", "r²SCAN+rVV10 single point on a slab in our DFT code, with a search for lower electronic states, 2 runs (192 atoms): 382 to 483 s each on 16 vCPUs (AMD EPYC).", "optB88-vdW single point on a slab in our DFT code, with a search for lower electronic states, 2 runs (192 atoms): 108 to 116 s each on 16 vCPUs (AMD EPYC).", "RPBE single point on a slab in our DFT code, with a search for lower electronic states, 2 runs (192 atoms): 93 to 221 s each on 16 vCPUs (AMD EPYC, Intel Xeon).", "rev-vdW-DF2 single point on a slab in our DFT code, with a search for lower electronic states, 2 runs (205 atoms): 634 to 1,585 s each on 32 vCPUs (Intel Xeon).", "rev-vdW-DF2 force constants of an adsorbate by finite differences in our DFT code, 3 runs (205 atoms): 758 to 1,059 s each on 16 vCPUs (AMD EPYC, Intel Xeon).", "r²SCAN+rVV10 single point on a slab in our DFT code, with a search for lower electronic states, 2 runs (205 atoms): 194 to 539 s each on 32 vCPUs (AMD EPYC, Intel Xeon).", "optB88-vdW single point on a slab in our DFT code, with a search for lower electronic states, 2 runs (205 atoms): 63 to 136 s each on 32 vCPUs (AMD EPYC, Intel Xeon).", "RPBE single point on a slab in our DFT code, with a search for lower electronic states, 2 runs (205 atoms): 49 to 59 s each on 32 vCPUs (AMD EPYC).", "rev-vdW-DF2 relaxation with a molecule's height held in our DFT code, with the learned potential PET-MAD choosing the steps (205 atoms): 512 s on 16 vCPUs (Intel Xeon)."]}